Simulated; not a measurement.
{"formula": "BaRhSn2Ge", "space_group": "I4mm", "property": "electric field gradients and quadrupole couplings", "method": {"name": "r²SCAN", "program": "dft", "known_error": "In our tests on 74 crystals, 83 quadrupole couplings of various elements lay typically 10% from the measured ones, and within 25% four times in five, though small ones can be far off."}, "notes": ["The gradients are for atoms at rest. Vzz is the tensor's principal value of largest size. A coupling is the size of eQVzz/h, for the isotope's tabulated quadrupole moment Q (Stone, IAEA, INDC(NDS)-0833, 2021).", "Spin–orbit coupling is left out, which can move the gradients at and beside Sn. In our tests it moved some heavy elements' by next to nothing, and Bi's in Bi₂Se₃ by over half."], "caution": "Some of these results are doubtful; see the notes after them.", "values": {"sites": {"Ba": {"Vzz_1e21_V_per_m2": 2.96, "asymmetry": 0.0, "Vzz_axis": "along c (towards a neighbouring Rh)", "isotope": "137Ba", "quadrupole_coupling_size_MHz": 16.9, "highest_NQR_line_MHz": 8.45}, "Rh": {"Vzz_1e21_V_per_m2": -0.68, "asymmetry": 0.0}, "Sn": {"Vzz_1e21_V_per_m2": 24.4, "asymmetry": 0.06}, "Ge": {"Vzz_1e21_V_per_m2": -8.03, "asymmetry": 0.0, "isotope": "73Ge", "quadrupole_coupling_size_MHz": 38.0, "highest_NQR_line_MHz": 6.34}}}, "structure": {"cell": {"a": 4.757, "c": 10.943}, "sites": [["Ba", "2a", 0, 0, 0], ["Rh", "2a", 0, 0, 0.3519], ["Sn", "4b", 0, 0.5, 0.2444], ["Ge", "2a", 0, 0, 0.5725]], "relaxed_in": "r²SCAN", "starting_structure": "a calculated one from the Open Quantum Materials Database"}, "ground_state": {"method": "r²SCAN", "program": "dft", "energy_above_hull_meV_per_atom": 10, "magnetic_order": "none"}, "notes_on_the_results": {"notes": ["At Rh, Sn and Ge, a coarser mesh of k-points may change the gradient by up to a quarter, or by 0.04 × 10²¹ V/m² where it is small."]}, "run_times": {"this_property": ["r²SCAN single point with electric field gradients, 2 runs (5 atoms): 27 s (1,600 k-points) and 47 s (3,200 k-points) on 4 vCPUs (AMD EPYC)."]}}